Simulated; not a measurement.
{"formula": "Co2GeAs", "space_group": "P2_1/c", "property": "magnetic ground state among collinear orders", "method": {"name": "r²SCAN", "program": "dft", "known_error": "On metals of V to Ni other than oxides and halides in our tests, it told rightly whether a magnet has a net moment or is an antiferromagnet in 82 of 96, made strong magnets' net moments 14% too large on average, and gave moments to 13 of 22 that have no magnetic order. Its competing phases and elements may have used any of our builds. Put on one zero, their energies agreed within 0.13 meV per atom in nine of ten, but about one magnetic run in fifty ended in another state."}, "values": {"magnetic_order": "none", "kind_of_order_is_decided_in_this_method": true, "net_moment_μB_per_formula_unit": 0.0}, "structure": {"cell": {"a": 6.818, "b": 5.854, "c": 5.187, "beta": 90}, "sites": [["Co", "4e", 0.1169, 0.2035, 0.4973], ["Co", "4e", 0.3666, 0.7006, -0.0002], ["Ge", "4e", 0.3795, 0.0886, 0.197], ["As", "4e", 0.1296, 0.5773, 0.3044]], "relaxed_in": "r²SCAN", "starting_structure": "a calculated one from the Alexandria database"}, "ground_state": {"method": "r²SCAN", "program": "dft", "energy_above_hull_meV_per_atom": 0}, "notes_on_the_results": {"notes": ["No lower state came from starting with parallel or opposed spins."]}}